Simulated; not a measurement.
{"formula": "SnIr2S5", "space_group": "P2/m", "property": "dielectric response", "method": {"name": "r²SCAN perturbation theory for the field, and r²SCAN+rVV10 finite displacements for the vibrations, at 0 K", "program": "dft", "known_error": "In our tests against measurements, in r²SCAN, electronic permittivities over 5, in transition metals' compounds, were typically 16% too high (12 crystals), and static ones under 20 in those compounds were 13% off (10, mostly measured at room temperature)."}, "notes": ["In our tests on crystals that have gaps under 1.5 eV and no Pb or Bi, the electronic permittivity was up to 40% off.", "The indices and the reflectance, at normal incidence, hold well below the gap and above the vibrations, and the polarisability is by Clausius and Mossotti's relation. A single permittivity is a mean over directions, and the single index and the reflectance follow from the mean electronic permittivity. The principal indices are listed lowest first, and the birefringence is their spread.", "Tensors have x along a and y in the plane of a and b, and a Born tensor is that of the atom at its site's listed position, with a row for each direction of the field. An element's sites are numbered in the structure's order.", "The listed frequencies are harmonic, at Γ and transverse, with each degenerate set given once. Stability away from Γ wasn't calculated.", "The values leave out spin–orbit coupling.", "The remaining notes are on the crystal's structure and ground state.", "The gap in r²SCAN+rVV10 is typically 20 to 30% too narrow, by our tests."], "caution": "Some of these results are doubtful; see the notes after them.", "values": {"static_permittivity": 12.2, "electronic_permittivity": 10.1, "ionic_permittivity": 2.04, "refractive_index": 3.18, "principal_refractive_indices": [2.839, 3.335, 3.344], "birefringence": 0.505, "reflectance_below_the_gap": 0.272, "electronic_polarisability_Å3_per_formula_unit": 27.8, "static_permittivity_tensor": [[14.1, 0, 0.11], [0, 13.3, 0], [0.11, 0, 9.17]], "electronic_permittivity_tensor": [[11.2, 0, 0], [0, 11.1, 0], [0, 0, 8.06]], "born_charges_e": [{"site": "Sn", "mean": 3.29, "tensor": [[3.0, 0, 0.21], [0, 3.73, 0], [0.39, 0, 3.14]]}, {"site": "Ir1", "mean": -2.31, "tensor": [[-3.27, 0, 0.1], [0, -1.65, 0], [-0.15, 0, -2.01]]}, {"site": "Ir2", "mean": -1.59, "tensor": [[-2.58, 0, -0.09], [0, -1.09, 0], [0, 0, -1.11]]}, {"site": "S1", "mean": -0.79, "tensor": [[-0.57, 0, -0.44], [0, -1.18, 0], [-0.41, 0, -0.63]]}, {"site": "S2", "mean": 1.37, "tensor": [[2.57, 0, 0.38], [0, 1.26, 0], [0.29, 0, 0.29]]}, {"site": "S3", "mean": 1.21, "tensor": [[1.03, 0, -0.08], [0, 1.15, 0], [0.1, 0, 1.43]]}, {"site": "S4", "mean": -1.76, "tensor": [[-0.85, 0, 0.1], [0, -2.63, 0], [-0.02, 0, -1.8]]}, {"site": "S5", "mean": 0.58, "tensor": [[0.66, 0, -0.18], [0, 0.4, 0], [-0.2, 0, 0.69]]}], "infrared_active_frequencies_cm-1": [74, 85, 113, 119, 130, 151, 178, 247, 272, 308, 315, 325, 329, 335, 342, 348, 368, 369, 377, 414, 425], "permittivity_that_each_adds": [0.24, 0.03, 0.31, 0.0, 0.19, 0.02, 0.02, 0.01, 0.29, 0.18, 0.23, 0.02, 0.05, 0.17, 0.01, 0.09, 0.12, 0.01, 0.03, 0.0, 0.0], "other_optical_frequencies_cm-1": [50, 69, 95, 96, 114, 117, 133, 150, 158, 180, 264, 305, 310, 326, 329, 340, 340, 376, 380, 383, 386, 395, 411, 464], "highest_polar_longitudinal_frequency_cm-1": 425}, "structure": {"cell": {"a": 7.27, "b": 3.59, "c": 12.171, "beta": 102.78}, "sites": [["Sn", "2m", 0.1696, 0, 0.3439], ["Ir", "2m", 0.2499, 0, 0.1441], ["Ir", "2n", 0.2559, 0.5, 0.8526], ["S", "2m", 0.1842, 0, 0.7189], ["S", "2m", 0.3424, 0, 0.9737], ["S", "2n", 0.0427, 0.5, 0.0992], ["S", "2n", 0.245, 0.5, 0.4757], ["S", "2n", 0.4618, 0.5, 0.2154]], "relaxed_in": "r²SCAN+rVV10", "starting_structure": "a guess, made by putting other elements into another crystal's structure, and relaxing or resizing it with learned potentials"}, "ground_state": {"method": "r²SCAN+rVV10", "program": "dft", "energy_above_hull_meV_per_atom": 0, "magnetic_order": "none"}, "notes_on_the_results": {"notes": ["Light that passes straight through the layers has indices of 3.335 and 3.344, which differ by 0.009. The least direct gap is only 1.36 eV in r²SCAN+rVV10, whose gaps are usually too narrow, so the electronic permittivity and the figures that grow with it may be too large. In our tests r²SCAN's ε∞ was 7% above measurement in GaAs, but 29% in Cu₂O, whose band edge has d states.", "For a field straight across the layers the static permittivity is 9.17. Of the 2.04 that the ions add to the mean permittivity, 0.31 comes from the vibration at 113 cm⁻¹ (kinetic energy 50% Sn, 33% S and 17% Ir), 0.29 from that at 272 cm⁻¹ (85% S and 12% Ir) and 0.24 from that at 74 cm⁻¹ (62% Sn, 20% S and 19% Ir). The polar vibrations' mean frequency, weighted by what each adds and taken over inverse squares, is 144 cm⁻¹.", "The lowest optical vibration's kinetic energy is 66% Sn, 21% S and 14% Ir, and the highest one's 99% S.", "The structure's symmetry forbids piezoelectricity."]}, "run_times": {"this_property": ["r²SCAN+rVV10 finite-difference Γ-point phonons with their ground state (16 atoms, 72 k-points): 3.3 min on 16 vCPUs (Intel Xeon).", "r²SCAN DFPT permittivity and Born charges with their ground state (16 atoms, 72 k-points, further k-points of its own for the field's response): 36 s on 16 vCPUs (AMD EPYC).", "Together these used 63 vCPU-minutes."]}}